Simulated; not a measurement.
{"formula": "SrCa2Mg", "space_group": "P4/mmm", "property": "relaxed structure and formation energy", "method": {"name": "r²SCAN", "program": "dft", "known_error": "On alloys and other crystals with few anions or none in our tests, it missed measured formation enthalpies by 0.05 eV per atom and volumes by 1.5% on average. Its competing phases and elements may have used any of our builds. Put on one zero, their energies agreed within 0.13 meV per atom in nine of ten, but about one magnetic run in fifty ended in another state."}, "notes": ["A learned potential took the relaxation's first steps, and DFT finished it. No distortion of lower symmetry was looked for, except any that an order of spins or orbitals brings, so the crystal may be unstable against one.", "The hull is built from a list of measured and predicted phases of these elements, in the same method. Most of those were relaxed by a learned potential and then loosely by DFT, which in a few left the potential's cell as it was.", "The states at the Fermi level are averaged over about 0.1 eV.", "The formation energy is relative to fcc Sr (ferromagnetic in r²SCAN, unlike the real metal; the moments lower that metal by about 8 meV per Sr atom), fcc Ca and hcp Mg."], "structure": {"cell": {"a": 4.028, "c": 9.987}, "sites": [["Sr", "1a", 0, 0, 0], ["Ca", "2h", 0.5, 0.5, 0.304], ["Mg", "1b", 0, 0, 0.5]], "relaxed_in": "r²SCAN", "before_relaxation": {"source": "a calculated one from the Alexandria database", "space_group": "P4/mmm", "cell": {"a": 4.056, "c": 9.677}, "sites": [["Sr", "1a", 0, 0, 0], ["Ca", "2h", 0.5, 0.5, 0.303], ["Mg", "1b", 0, 0, 0.5]]}}, "values": {"formation_energy_eV_per_atom": -0.019, "energy_above_hull_meV_per_atom": 34, "cohesive_energy_eV_per_atom": 1.94, "band_gap_eV": 0.0, "states_at_fermi_level_per_eV_per_atom": 1.09, "unenhanced_sommerfeld_coefficient_mJ_per_K2_per_mol_of_atoms": 2.57, "density_g_per_cm3": 1.97, "volume_Å3_per_atom": 40.51, "magnetic_order": "none", "dimensions_of_bonding": 3, "is_polar": false, "nearest_neighbours_Å": {"Ca–Mg": 3.46, "Sr–Sr": 4.03}, "neighbours": {"Sr": "4 Sr at 4.03 Å and 8 Ca at 4.16 Å [cuboctahedron]", "Ca": "4 Mg at 3.46 Å, 5 Ca (1 at 3.92 and 4 at 4.03 Å) and 4 Sr at 4.16 Å", "Mg": "8 Ca at 3.46 Å [cube]"}, "lowest_mixture_of_other_formulas": [{"formula": "CaMg2", "space_group": "P6_3/mmc", "share_of_atoms": 0.375, "formation_energy_eV_per_atom": -0.131, "structure_is_from": "the Materials Project"}, {"formula": "Sr2Ca", "space_group": "P-3m1", "share_of_atoms": 0.375, "formation_energy_eV_per_atom": -0.01, "structure_is_from": "our own calculations"}, {"formula": "Ca", "share_of_atoms": 0.25}], "energy_above_that_mixture_meV_per_atom": 34}, "notes_on_the_results": {"notes": ["Another structure of this formula, one from Alexandria in space group P4mm, lies 1 meV per atom below the crystal, which counts as a tie, and has nearly the same volume.", "No lower state came from starting with parallel or opposed spins."]}, "run_times": {"relaxation_and_ground_state": ["The learned potential PET-MAD, first guess at the structure, which DFT may not use (4 atoms): 12 s on 4 vCPUs (AMD EPYC).", "r²SCAN single point, 9 runs: from 6 s (4 atoms, 196 k-points, light settings) to 25 s (8 atoms, 128 k-points, spin-polarised, light settings) on 4 vCPUs, summing to 2.1 min.", "r²SCAN relaxation (4 atoms, 256 k-points, 6 steps): 17 s on 4 vCPUs (Intel Xeon).", "r²SCAN relaxation (4 atoms, 1,280 k-points, 5 steps): 11 s on 16 vCPUs (AMD EPYC).", "r²SCAN single point with band energies (4 atoms, 294 k-points, bands at 148 k-points): 13 s on 4 vCPUs (Intel Xeon).", "Together these used 14 vCPU-minutes."]}}